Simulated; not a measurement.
{"formula": "RbCr2Se4", "space_group": "C2/m", "property": "relaxed structure and formation energy", "method": {"name": "r²SCAN+rVV10", "program": "dft"}, "notes": ["A learned potential took the relaxation's first steps, and DFT finished it. No distortion of lower symmetry was looked for, except any that an order of spins or orbitals brings, so the crystal may be unstable against one.", "The hull is built from a list of measured and predicted phases of these elements, in the same method. Most of those were relaxed by a learned potential and then loosely by DFT, which in a few left the potential's cell as it was.", "In our tests the cohesive energies of 22 transition metals missed by 0.4 eV per atom on average, and a compound carries its elements' errors in proportion.", "The states at the Fermi level are averaged over about 0.1 eV.", "A label such as Se1 counts that element's sites, in the structure's order.", "The formation energy is relative to bcc Rb, antiferromagnetic bcc Cr and trigonal Se.", "Our list of phases has no other structure of this formula, so none was compared.", "Without a U, r²SCAN+rVV10 can turn an insulating sulfide or selenide with moments into a metal, as r²SCAN did GaV₄S₈ in our tests, though most such metals had no gap in HSE06 either.", "r²SCAN+rVV10 can give a metal moments that are too large, or that the real one lacks, and can choose the wrong order."], "caution": "Some of these results are doubtful; see the notes after them.", "values": {"formation_energy_eV_per_atom": -0.942, "energy_above_hull_meV_per_atom": 34, "cohesive_energy_eV_per_atom": 3.67, "band_gap_eV": 0.0, "states_at_fermi_level_per_eV_per_atom": 0.35, "unenhanced_sommerfeld_coefficient_mJ_per_K2_per_mol_of_atoms": 0.82, "density_g_per_cm3": 4.58, "volume_Å3_per_atom": 26.18, "magnetic_order": "ferromagnetic", "kind_of_order_is_decided_in_this_method": false, "net_moment_μB_per_formula_unit": 5.29, "dimensions_of_bonding": 3, "is_polar": false, "nearest_neighbours_Å": {"Cr–Se": 2.51, "Rb–Se": 3.39}, "neighbours": {"Rb": "6 Se (4 at 3.39 and 2 at 3.45 Å)", "Cr": "6 Se (2 at 2.51, 2 at 2.52 and 2 at 2.53 Å) [CrSe₆ octahedron]", "Se1": "3 Cr (1 at 2.51 and 2 at 2.52 Å) and 1 Rb at 3.45 Å", "Se2": "3 Cr (1 at 2.51 and 2 at 2.53 Å) and 2 Rb at 3.39 Å"}, "shortest_distances_of_other_pairs_Å": {"Cr–Cr": 3.48, "Rb–Rb": 3.64}, "lowest_mixture_of_other_formulas": [{"formula": "RbCr3Se5", "space_group": "C2/m", "share_of_atoms": 0.857, "formation_energy_eV_per_atom": -1.002, "structure_is_by_analogy": true}, {"formula": "Rb2Se5", "space_group": "P2_12_12_1", "share_of_atoms": 0.083, "formation_energy_eV_per_atom": -0.71, "structure_is_from": "the Materials Project"}, {"formula": "Rb2Se3", "space_group": "Cmc2_1", "share_of_atoms": 0.059, "formation_energy_eV_per_atom": -0.967, "structure_is_from": "the Materials Project"}], "energy_above_that_mixture_meV_per_atom": 34}, "structure": {"cell": {"a": 17.399, "b": 3.64, "c": 6.101, "beta": 108.45}, "sites": [["Rb", "2a", 0, 0, 0], ["Cr", "4i", 0.2509, 0, 0.258], ["Se", "4i", 0.1607, 0, 0.5076], ["Se", "4i", 0.3348, 0, 0.9906]], "relaxed_in": "r²SCAN+rVV10", "before_relaxation": {"source": "a calculated one from the Alexandria database", "space_group": "C2/m", "cell": {"a": 17.42, "b": 3.691, "c": 6.162, "beta": 107.5}, "sites": [["Rb", "2a", 0, 0, 0], ["Cr", "4i", 0.2514, 0, 0.2648], ["Se", "4i", 0.1607, 0, 0.5117], ["Se", "4i", 0.3312, 0, 0.9823]]}}, "notes_on_the_results": {"notes": ["Through its 6 Se, Cr shares edges with 6 Cr. That count leaves out Rb.", "The relaxed crystal is itself among the listed phases, one from Alexandria.", "The magnetic order is undecided, since the lowest states are too close to rank with confidence."], "on_the_method": {"known_error": "On compounds with a large volume per atom in our tests, it missed measured formation enthalpies by 0.06 eV per atom and volumes by 1.7% on average. Its competing phases and elements may have used any of our builds. Put on one zero, their energies agreed within 0.13 meV per atom in nine of ten, but about one magnetic run in fifty ended in another state."}}, "run_times": {"relaxation_and_ground_state": ["The learned potential PET-OMat, first guess at the structure, which DFT may not use (7 atoms): 7 s on 4 vCPUs (Intel Xeon).", "r²SCAN+rVV10 single point, 2 runs (7 atoms): 14 s (200 k-points, light settings) and 21 s (48 k-points, spin-polarised) on 4 vCPUs (Intel Xeon).", "r²SCAN+rVV10 single point, 20 runs (spin-polarised): from 8 s (14 atoms, 100 k-points, light settings) to 47 s (14 atoms, 240 k-points) on 16 vCPUs, summing to 4.9 min.", "r²SCAN+rVV10 relaxation, 3 runs (spin-polarised): from 17 s to 55 s (both of those: 14 atoms, 120 k-points, 6 steps) on 16 vCPUs, summing to 1.7 min.", "r²SCAN+rVV10 single point with band energies (7 atoms, 480 k-points, bands at 372 k-points, spin-polarised): 34 s on 16 vCPUs (Intel Xeon).", "Together these used 2.0 vCPU-hours."]}}